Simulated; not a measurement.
{"formula": "RbAuF2", "space_group": "P6_3/mmc", "property": "refractive index and optical absorption", "method": {"name": "r²SCAN by independent particles, moved to HSE06's gap, without excitons, local fields, phonons or spin–orbit coupling", "program": "dft", "known_error": "In our tests on 54 crystals with direct gaps over 1.2 eV, it missed the refractive index measured below the gap by 3% on average, while Abbe numbers were about a quarter too high, and absorption near the edge was often only half the measured."}, "notes": ["If p, d or f levels of Au form a band edge, spin–orbit coupling mixes them, which can brighten a weak or forbidden transition, though not one that parity forbids, and can shrink the spread between polarisations.", "The onsets rest on HSE06's gap, which is too narrow in such halides, and leave out excitons, which lower a real edge and so take back part of that error. In our tests on five, that gap lay from 1.5 eV under the measured edge of absorption to 0.3 above it.", "The remaining notes are on the crystal's structure and ground state.", "In our tests on compounds of Rh, Ir, Pd, Pt or Au with oxygen or a halogen, the gap in r²SCAN was typically 30 to 50% narrower than HSE06's, which may itself be too wide.", "With spin–orbit coupling a gap in r²SCAN is usually too narrow, so it needn't be nearer the real one than the gap without."], "caution": "Some of these results are doubtful; see the notes after them.", "values": {"refractive_index_at_long_wavelengths": 1.57, "electronic_permittivity": 2.46, "refractive_index_at_589_nm": 1.59, "refractive_index_at_589_nm_by_polarisation": {"across c": 1.6, "along c": 1.57}, "birefringence_at_long_wavelengths": 0.023, "birefringence_at_589_nm": 0.034, "abbe_number": 35, "onset_of_direct_absorption_at_1_per_μm_eV": 5.93, "onset_above_band_gap_eV": 1.38, "onset_of_direct_absorption_at_10_per_μm_eV": 5.97, "direct_absorption_at_589_nm_per_μm": 0, "efficiency_of_an_ideal_solar_cell_0.5_μm_thick_by_direct_absorption_percent": 0.0}, "structure": {"cell": {"a": 4.305, "c": 12.879}, "sites": [["Rb", "2a", 0, 0, 0], ["Au", "2c", "1/3", "2/3", 0.25], ["F", "4f", "1/3", "2/3", 0.0963]], "relaxed_in": "r²SCAN", "starting_structure": "a calculated one from the Alexandria database"}, "ground_state": {"method": "r²SCAN", "program": "dft", "energy_above_hull_meV_per_atom": 105, "magnetic_order": "none"}, "notes_on_the_results": {"notes": ["Every transition is moved up by 1.42 eV, which makes the least direct gap 5.26 eV, as in HSE06. The band gap in HSE06 is 4.55 eV, and without phonons nothing is absorbed between the two.", "The transition across r²SCAN's least direct gap, at Γ, is forbidden or nearly so: its Kane energy 2|p|²/m is under 0.01 eV. No transition at that point up to 3.0 eV higher has a mean Kane energy of 1 eV.", "Direct absorption that is under 1 per μm, but can still matter in a thick piece, begins at the least direct gap of 5.26 eV.", "Some polarisation reaches 1 per μm at 5.82 eV, and at 5.93 eV all of them do, a spread of 0.11 eV. By axis, it is first reached at 5.93 eV across c and 5.82 eV along c.", "Up to 12 eV, the mean ε₂, smoothed by 0.1 eV, has peaks of 5.3 at 6.2 eV, 1.3 at 7.1 eV, 3.1 at 9.5 eV and 1.6 at 10.4 eV.", "Spin–orbit coupling, which is left out, narrows the least direct gap by 0.36 eV, and may move the onsets by as much."]}, "run_times": {"this_property": ["HSE06 single point with band energies, 2 runs (8 atoms, 50 k-points): 11 s (bands at 1 k-point) and 14 s (bands at 4 k-points) on 16 vCPUs (Intel Xeon).", "r²SCAN single point with independent-particle optics (8 atoms, 147 k-points, 80 bands, k·p interpolation between the k-points): 45 s on 4 vCPUs (Intel Xeon).", "r²SCAN single point with independent-particle optics (8 atoms, 147 k-points, 1 k-point for the optics, 20 empty bands): 12 s on 4 vCPUs (Intel Xeon).", "Together these used 10 vCPU-minutes."]}}